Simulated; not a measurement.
{"formula": "RbLiNpO3", "space_group": "Cmcm", "property": "refractive index and optical absorption", "method": {"name": "r²SCAN by independent particles, moved to HSE06's gap, without excitons, local fields, phonons or spin–orbit coupling", "program": "dft", "known_error": "We have no test on magnets, and in our tests on 54 other crystals with direct gaps over 1.2 eV, it missed the refractive index measured below the gap by 3% on average."}, "notes": ["Spin–orbit coupling, which is left out, splits a partly filled f shell, and may change the gap and this spectrum markedly.", "The onsets share the error of HSE06's gap. We have no test on such magnets, and in our tests on four magnetic dioxides of actinides HSE06 missed the measured gap by 0.3 eV on average.", "Coordinates of k are in the reciprocal axes of the conventional cell.", "The remaining notes are on the crystal's structure and ground state.", "A partly filled 5f shell has several states in r²SCAN, and a calculation can end in one that is up to 0.1 eV per atom above the lowest, with another gap and another ranking of the magnetic orders.", "The ground state's moments on neptunium are the spins alone, without the orbital moments that spin–orbit coupling brings. The real moments on neptunium, and their order, may be quite different, or they may vanish.", "r²SCAN puts the filled 5f levels of neptunium too high and the empty ones too low, so the real gap may be much wider than r²SCAN's, as it was by 1.5 to 2 eV in our tests of three dioxides.", "With spin–orbit coupling a gap in r²SCAN is usually too narrow, so it needn't be nearer the real one than the gap without.", "r²SCAN can choose the wrong magnetic order, or give one to a crystal that really has none."], "caution": "Some of these results are doubtful; see the notes after them.", "values": {"refractive_index_at_long_wavelengths": 1.91, "electronic_permittivity": 3.66, "refractive_index_at_589_nm": 2.0, "refractive_index_at_589_nm_by_polarisation": {"along a": 2.25, "along b": 1.78, "along c": 1.95}, "birefringence_at_long_wavelengths": 0.326, "birefringence_at_589_nm": 0.468, "abbe_number": 9.1, "onset_of_direct_absorption_at_1_per_μm_eV": 2.98, "onset_above_band_gap_eV": 0.06, "onset_of_direct_absorption_at_10_per_μm_eV": 3.05, "direct_absorption_at_589_nm_per_μm": 0, "efficiency_of_an_ideal_solar_cell_0.5_μm_thick_by_direct_absorption_percent": 4.9}, "structure": {"cell": {"a": 3.538, "b": 12.301, "c": 8.974}, "sites": [["Rb", "4c", 0, 0.2663, 0.25], ["Li", "4c", 0, 0.5444, 0.25], ["Np", "4a", 0, 0, 0], ["O", "4c", 0, 0.966, 0.25], ["O", "8f", 0, 0.3943, 0.5559]], "relaxed_in": "r²SCAN", "starting_structure": "a calculated one from the Alexandria database"}, "ground_state": {"method": "r²SCAN", "program": "dft", "energy_above_hull_meV_per_atom": 0, "magnetic_order": "ferromagnetic", "kind_of_order_is_decided_in_this_method": false}, "notes_on_the_results": {"notes": ["Every transition is moved up by 1.74 eV, which makes the least direct gap 2.92 eV, as in HSE06. That is also its band gap.", "The transition across r²SCAN's least direct gap, at a point near k = (0.39, 0.17, 0), is forbidden or nearly so: its Kane energy 2|p|²/m is under 0.01 eV. No transition at that point up to 3.0 eV higher has a mean Kane energy of 1 eV.", "Some polarisation reaches 1 per μm at 2.97 eV, and at 3.23 eV all of them do, a spread of 0.27 eV. By axis, it is first reached at 2.97 eV along a, 3.23 eV along b and 2.99 eV along c.", "Up to 10 eV, the mean ε₂, smoothed by 0.1 eV, has peaks of 3.4 at 3.2 eV and 3.6 at 8.5 eV.", "Sunlight (AM1.5G) offers 2.3 mA/cm² above the band gap of 2.92 eV, of which a film 500 nm thick on a mirror, with no reflection at its front, absorbs 2.0. With only the radiative loss of a perfect absorber with that gap, a film's efficiency would be 4.9%. That is as uncertain as the absorption near the edge.", "The shift exceeds the gap that it corrects, so the strength of the absorption near the edge is uncertain. Where that absorption is strong, the index is uncertain too, even at long wavelengths. In a magnet one shift for all transitions is crude, and those within an ion's own shell, which colour many such crystals, are missing. With Np, spin–orbit coupling could lower the edge by anything from almost nothing to about 1.2 eV, and no value from this spectrum is corrected for that. If p, d or f levels of Np form a band edge, spin–orbit coupling mixes them, which can brighten a weak or forbidden transition, though not one that parity forbids, and can shrink the spread between polarisations. r²SCAN misplaces the f levels of Np, so the transitions from or to them are unreliable.", "The remaining notes are on the crystal's structure and ground state.", "The magnetic order is undecided, since the lowest states are too close to rank with confidence."]}, "run_times": {"this_property": ["HSE06 single point with band energies, 2 runs (12 atoms, 48 k-points, bands at 5 k-points, spin-polarised): 3.1 to 10 min each on 16 vCPUs (Intel Xeon).", "PBEsol+U single point, 2 runs (12 atoms, 20 k-points, spin-polarised): 10 to 23 s each on 4 vCPUs (Intel Xeon).", "PBEsol+U search for the lowest filling of the orbitals (12 atoms, 20 k-points, spin-polarised, light settings): 2.0 min on 4 vCPUs (Intel Xeon).", "r²SCAN single point with independent-particle optics, 2 runs (12 atoms, 320 k-points, spin-polarised): 67 s (1 k-point for the optics, 41 empty bands) and 6.0 min (65 empty bands, k·p interpolation between the k-points) on 16 vCPUs (Intel Xeon).", "Together these used 5.7 vCPU-hours."]}}